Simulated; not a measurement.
{"formula": "GeSiS4", "space_group": "I-4", "property": "point defect", "of": {"defect": "Sb on Ge's site"}, "method": {"name": "DD-RSH-CAM supercell at one k-point, with the atoms held where r²SCAN left them after a search in PBEsol, and corrected for its size", "program": "VASP 6.6.1, with our DFT code for the band gap and the permittivities, and pydefect 0.10.1 for the correction", "known_error": "Seventeen donors' levels were 0.19 eV from measured ones on average, but the six deeper than 0.1 eV were 0.4 off and the worst 1.7."}, "notes": ["Charges from +1 to −1 were calculated, in a supercell of 48 atoms whose images lie 11.2 Å apart. There, at one mean-value k-point, away from Γ, VASP relaxed eight defect structures with PBEsol, and then, with r²SCAN, the best at each charge that the defect held. A relaxation stops, often at its first step in the second functional, once it is predicted to gain under 4 meV more in the first or 8 meV in the second, and that gain is counted. One that runs out of steps may have up to 50 meV left. The size correction (after Kumagai and Oba) uses a static permittivity of 7.2 to 8.6 by axis.", "Only the nearest neighbours are listed, so longer bonds may be left out.", "The remaining notes are on the crystal's structure and ground state.", "The gap in r²SCAN is typically 20 to 30% too narrow, by our tests."], "caution": "Some of these results are doubtful; see the notes after them.", "values": {"host_band_gap_eV": 4.34, "stable_charges": [1, 0, -1], "transition_levels": [{"charges": "+1/0", "above_valence_band_eV": 2.44, "below_conduction_band_eV": 1.9}, {"charges": "0/-1", "above_valence_band_eV": 2.63, "below_conduction_band_eV": 1.7}]}, "structure": {"cell": {"a": 5.616, "c": 8.853}, "sites": [["Ge", "2a", 0, 0, 0], ["Si", "2c", 0, 0.5, 0.25], ["S", "8g", 0.223, 0.2591, 0.1288]], "relaxed_in": "r²SCAN", "starting_structure": "a calculated one from the Alexandria database"}, "ground_state": {"method": "r²SCAN", "program": "our DFT code", "energy_above_hull_meV_per_atom": 9, "magnetic_order": "none"}, "notes_on_the_results": {"notes": ["VASP then ran DD-RSH-CAM on three of the defect's structures and on the perfect cell, with the atoms held. Those are the states that were stable in r²SCAN or might become so, and the hybrid hasn't tested any other charge. The valence-band top is the perfect cell's highest level, moved by r²SCAN's step from its k-point to the true top, and the gap of 4.3 eV is DD-RSH-CAM's by our DFT code. DD-RSH-CAM's share of exact exchange falls from 100% at short range to 19% at long range, which is the inverse of the crystal's electronic permittivity, and is half way between at 0.4 Å.", "As the Fermi level rises through the gap, the defect's charge goes from +1 to 0, then −1. (+1/0) lies 2.44 eV above the valence-band top and 1.90 eV below the conduction-band bottom. (0/−1) lies 2.63 eV above the valence-band top and 1.70 eV below the conduction-band bottom.", "Counting from the valence-band top, the study from r²SCAN's energies, in HSE06's gap of 3.6 eV, has (+1/0) at 1.82 eV; (0/−1) at 2.15 eV. That puts (+1/0) 1.76 eV and (0/−1) 1.43 eV below HSE06's conduction-band bottom.", "At a charge of +1, it has 4 S at 2.38 Å, where Ge had 4 S at 2.23 Å. At a charge of 0, with one unpaired electron and 78% of the atoms' spin on two S and one Sb, it has 4 S at 2.46 to 2.53 Å, where Ge had 4 S at 2.23 Å, and lies 0.3 Å off the site. At a charge of −1, it has 4 S at 2.53 to 2.67 Å, where Ge had 4 S at 2.23 Å, and lies 0.6 Å off the site, and 2 S atoms have moved 0.7 Å away from the defect's site.", "The charge 0 is stable by only 0.09 eV, which is within this method's error, so it may not be stable at all."]}, "run_times": {"this_property": ["Our DFT code, r²SCAN DFPT permittivity and Born charges with their ground state (6 atoms, 4×4×4 k-mesh, further k-points of its own for the field's response): 15 s on 4 vCPUs (AMD EPYC).", "Our DFT code, RPA@r²SCAN dielectric matrix at one q-point with its ground state (6 atoms, 4 k-points, 1,253 empty bands, 150 eV screening cutoff): 12 s on 16 vCPUs (AMD EPYC).", "Our DFT code, DD-RSH-CAM single point (6 atoms, 4×4×4 k-mesh): 25 s on 16 vCPUs (Intel Xeon).", "Our DFT code, DD-RSH-CAM's screened stand-in single point with band energies (6 atoms, 4×4×4 k-mesh, bands at 2 k-points): 14 s on 16 vCPUs (AMD EPYC).", "Our DFT code, r²SCAN single point (6 atoms, 4×4×4 k-mesh): 13 s on 4 vCPUs (AMD EPYC 7571).", "Our DFT code, HSE06 single point with band energies (6 atoms, 4×4×4 k-mesh, bands at 2 k-points): 17 s on 16 vCPUs (AMD EPYC).", "Our DFT code, r²SCAN single point with band energies (6 atoms, 5×5×5 k-mesh, bands at 4 k-points): 7 s on 4 vCPUs (AMD EPYC).", "Our DFT code, r²SCAN DFPT Γ-point phonons, permittivity and Born charges with their ground state (6 atoms, 4×4×4 k-mesh, further k-points of its own for the field's response): 29 s on 4 vCPUs (Intel Xeon Platinum 8488C).", "pydefect, finite-size charge corrections, 9 runs: 1 to 2 s each on 4 vCPUs, summing to 17 s.", "Its runs, timed or not, include those on the perfect crystal, and the semilocal search for the defect's structures."]}}